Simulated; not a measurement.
{"step": "SiHF2* → SiHF* + F*", "face": "C54-TiSi₂(111)", "about": "Part of a network of reactions for the thermal atomic layer deposition of TiSi2 on itself. The slab was cut from the crystal at rev-vdW-DF2's lattice (a = 4.805, b = 8.267, c = 8.541 Å), and is 6.9 Å thick, with its lowest 42% of atoms held and Si outermost. In rev-vdW-DF2 it had the lowest surface energy of 26 endings of 9 low-index faces that aren't polar, each in its smallest cell, at chemical potentials midway between those of the film's equilibria with its two neighbouring solids. In rev-vdW-DF2's tests of this slab with Cl, CO and an adatom, a finer k-mesh than the energies' moved an energy of adsorption by up to 0.01 eV (1.1%), a wider cell (where the site was the same) by 0.006 eV (0.5%), and more held layers by 0.04 eV (3.5%), where the percentages are of those energies' mean size. The film is taken to be this form of the crystal, though it may grow in another, or be amorphous.", "method": "Plane-wave PAW DFT in our DFT code. rev-vdW-DF2 made the structures and vibrations, from starts that learned potentials proposed, and r²SCAN+rVV10, optB88-vdW and RPBE are single points on those structures. optB88-vdW is close kin to rev-vdW-DF2, so their agreement shows little, and RPBE has no dispersion, so it binds large fragments too weakly. A star marks what is adsorbed. Each fragment is alone in its cell on a clean face, where a film that grows is crowded and rough. Energies are electronic, with no zero-point energy unless they say so. The slab is Ti24Si48, with its lowest 30 atoms held, in a cell of 1.36 nm² by 22.5 Å, with a dipole correction. Its k-mesh is 2×2 shifted for structures and 3×3 for energies, which are extrapolated from a Gaussian smearing of 0.2 eV. Each energy had a search for lower electronic states. rev-vdW-DF2's also tested for a magnet, and the other methods have spin only where it found one. Wavenumbers are with the slab held still, so by the reduced mass the stretch of a bond to one of its atoms is too low, by up to about half where that atom is much the lighter. Reactants and products are each at their lowest found, and apart, from runs that aren't among those timed here. Atoms count as bonded within 1.22 times the sum of their covalent radii plus 0.1 Å, and hollows of different stacking aren't told apart.", "search": "The learned potential PET-MAD began 18 scans and 40 guesses with the bonds half made, and refined the lowest, which it also tried at 24 other places. Another learned potential climbed from 32 copies of the lowest tops. DFT tried 4 of the lowest paths, and a lower one may exist. Moves between sites and conformers are taken to be faster than the step. One calculator jumped between all these structures, which is the likely cause of any warning on its trajectory's energy.", "known_errors": ["Against 15 barriers of small molecules on Ru, Rh, Ir and NiAl, derived from measurements (three are those of functionals that match molecular beams, one of them RPBE), the mean absolute error was 0.41 eV (46% of the mean size) in rev-vdW-DF2, 0.50 (55%) in r²SCAN+rVV10, 0.35 (39%) in optB88-vdW and 0.16 (18%) in RPBE. On average rev-vdW-DF2 put the 7 from the gas 0.56 eV (77%) too low, the 5 splittings on the surface 0.29 eV (31%) too low and the 3 recombinations 0.28 eV (22%) too high. In rev-vdW-DF2, 29 differences between them of over 0.2 eV (0.87 on average) were 58% off, and 86% had the right sign. So rev-vdW-DF2 missed our pass mark (0.2 eV and 25%, with differences under 50% off and 85% right in sign). RPBE met it. Trends between faces are barely tested. No measured case had a halogen, a precursor or a large ligand, or was on Mo or a silicide.", "A random 162 steps were searched again on PET-MAD alone, about three times as hard and from another seed. In rev-vdW-DF2 its top was over 0.1 eV lower (about 14% of a typical barrier) in 24, and that much higher in 11. Only 10 of the lower ones were converged saddles that lead to the products, and those were at most 0.5 eV lower.", "As a test of the program alone, VASP made r²SCAN+rVV10 single points on the same structures for 1099 steps of smaller fragments without spin. Its barriers differed from our DFT code's by a mean 0.004 eV (0.6% of their mean size), and by at most 0.03."], "outcome": "The top is a saddle that was converged on DFT's forces, with a negative curvature along its mode. DFT relaxations from its two sides gave the structures before and after it. Those could stop at 0.05 eV/Å, so either may be a shelf and no true minimum.", "top_above_the_reactants_eV": {"rev-vdW-DF2": 0.37, "r²SCAN+rVV10": 0.44, "optB88-vdW": 0.4, "RPBE": 0.35, "range": "0.09 eV, 23% of their mean size (0.07 eV without RPBE)"}, "reaction_energy_eV": {"rev-vdW-DF2": 0.19, "r²SCAN+rVV10": 0.23, "optB88-vdW": 0.23, "RPBE": 0.09, "range": "0.14 eV, 76% of their mean size (0.04 eV without RPBE)", "signs": "agree"}, "rates": {"about": "By transition-state theory, at kT/h over the highest in free energy of the top and the two sides, with no tunnelling, diffusion or count of equivalent paths. Where two fragments meet, a constant is per site, and is to be multiplied by both coverages. The adsorbate's atoms vibrate harmonically on a rigid slab, with imaginary modes and those under 50 cm⁻¹ raised to that, which understates the entropy of what is loosely bound.", "°C": [200, 300, 400], "forward": {"rev-vdW-DF2_zero_point_change_to_the_top_eV": -0.03, "rev-vdW-DF2_prefactor_over_the_top_at_300_°C_per_s": "2.1e+12", "log10_rate_constant_per_s": {"rev-vdW-DF2": [8.7, 9.4, 9.8], "r²SCAN+rVV10": [7.9, 8.7, 9.3], "optB88-vdW": [8.4, 9.1, 9.6], "RPBE": [8.9, 9.5, 10.0], "range": [1.0, 0.8, 0.7], "range_without_RPBE": [0.8, 0.7, 0.5]}}, "backward": {"rev-vdW-DF2_zero_point_change_to_the_top_eV": 0.0, "rev-vdW-DF2_prefactor_over_the_top_at_300_°C_per_s": "2.0e+12", "log10_rate_constant_per_s": {"rev-vdW-DF2": [10.5, 10.8, 11.0], "r²SCAN+rVV10": [10.0, 10.4, 10.7], "optB88-vdW": [10.5, 10.8, 11.0], "RPBE": [9.6, 10.1, 10.4], "range": [0.9, 0.7, 0.6], "range_without_RPBE": [0.5, 0.4, 0.3]}}}, "in_rev-vdW-DF2": {"apart": {"SiHF2*": "Si to 2 Si and 1 Ti", "F*": "F to 1 Si", "SiHF*": "Si to 2 Si and 1 Ti"}, "along_the_path": {"before": {"eV_against_the_top_on_the_structures_mesh": -0.35, "parting_F1–Si2_Å": 1.63, "bonded": "Si to 1 Si and 1 Ti"}, "top": {"eV_against_the_top_on_the_structures_mesh": 0.0, "parting_F1–Si2_Å": 2.21, "bonded": "F to 1 Si; Si to 2 Si and 1 Ti"}, "after": {"eV_against_the_top_on_the_structures_mesh": -0.07, "parting_F1–Si2_Å": 2.92, "bonded": "F to 1 Si; Si to 2 Si and 1 Ti"}}, "at_the_top": {"bonds_to_the_slab_Å": {"F1–Si(s)": [1.74], "Si2–Ti(s)": [2.47], "Si2–Si(s)": [2.65, 2.92]}, "own_bonds_Å": {"F1–Si2": 2.21, "Si2–H3": 1.5, "Si2–F4": 1.62}, "bader_charge_e": -0.83, "bader_charges_e": {"F1": -0.88, "Si2": 1.54, "H3": -0.63, "F4": -0.86}, "work_function_eV": {"clean": 4.68, "with_it": 4.96}, "d_band_centre_of_the_bonded_atoms_when_clean_eV": 1.13, "largest_move_of_a_slab_atom_Å": 0.23, "wavenumbers_cm-1": "106i 50 86 116 174 215 291 465 647 807 817 2113", "structure_Å": "F1 0.00 0.00 1.85; Si2 1.26 1.77 1.47; H3 0.43 2.56 2.44; F4 2.43 1.17 2.41; Si(s) -0.33 0.11 0.15; Ti(s) 1.19 1.86 -1.00; Si(s) 2.44 4.02 0.03"}}, "run_times": ["a search for a fragment's poses with the learned potential PET-MAD (76 atoms): 444 s on 16 vCPUs (AMD EPYC).", "a search for a step's saddles with the learned potential PET-MAD (76 atoms): 724 s on 16 vCPUs (AMD EPYC).", "rev-vdW-DF2 search for a saddle and its ends in our DFT code, with the learned potential PET-MAD choosing the steps, 2 runs (76 atoms): 311 to 595 s each on 16 vCPUs (AMD EPYC).", "rev-vdW-DF2 relaxation of a slab in our DFT code (72 atoms): 25 s on 16 vCPUs (AMD EPYC).", "rev-vdW-DF2 single point on a slab in our DFT code, with a search for lower electronic states, 3 runs (72 to 76 atoms): 15 to 246 s each on 16 vCPUs (AMD EPYC).", "r²SCAN+rVV10 single point on a slab in our DFT code, with a search for lower electronic states, 2 runs (72 to 76 atoms): 68 to 148 s each on 16 vCPUs (AMD EPYC).", "optB88-vdW single point on a slab in our DFT code, with a search for lower electronic states, 2 runs (72 to 76 atoms): 23 to 55 s each on 16 vCPUs (AMD EPYC).", "RPBE single point on a slab in our DFT code, with a search for lower electronic states, 2 runs (72 to 76 atoms): 31 to 34 s each on 16 vCPUs (AMD EPYC).", "searches for saddles and their ends with a learned potential, and not DFT (76 atoms): 17 s on one shared H100.", "rev-vdW-DF2 force constants of an adsorbate by finite differences in our DFT code (76 atoms): 385 s on 16 vCPUs (AMD EPYC)."]}